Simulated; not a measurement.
{"formula": "MgZnS2", "space_group": "Pmc2_1", "property": "point defect", "of": {"defect": "Al on Zn's site"}, "method": {"name": "HSE06 supercell at one k-point, with the atoms held where r²SCAN left them after a search in PBEsol, and corrected for its size", "program": "VASP 6.6.1, with our DFT code for the band gap and the permittivities, and pydefect 0.10.1 for the correction"}, "notes": ["Charges from +1 to −1 were calculated, in a supercell of 48 atoms whose images lie 10.1 Å apart. There, at one mean-value k-point, away from Γ, VASP relaxed eleven defect structures with PBEsol, and then, with r²SCAN, the best at each charge that the defect held. A relaxation stops, often at its first step in the second functional, once it is predicted to gain under 4 meV more in the first or 8 meV in the second, and that gain is counted. One that runs out of steps may have up to 50 meV left. The size correction (after Kumagai and Oba) uses a static permittivity of 7.1 to 7.6 by axis.", "Only the nearest neighbours are listed, so longer bonds may be left out.", "The remaining notes are on the crystal's structure and ground state.", "The gap in r²SCAN is typically 20 to 30% too narrow, by our tests."], "caution": "Some of these results are doubtful; see the notes after them.", "values": {"host_band_gap_eV": 3.88, "stable_charges": [1, 0], "transition_levels": [{"charges": "+1/0", "above_valence_band_eV": 3.82, "below_conduction_band_eV": 0.06, "kind": "shallow donor"}]}, "structure": {"cell": {"a": 3.906, "b": 6.795, "c": 6.368}, "sites": [["Mg", "2a", 0, 0.1708, 0], ["Zn", "2b", 0.5, 0.336, 0.5], ["S", "2a", 0, 0.1737, 0.3853], ["S", "2b", 0.5, 0.3434, 0.8679]], "relaxed_in": "r²SCAN", "starting_structure": "a calculated one from the Alexandria database"}, "ground_state": {"method": "r²SCAN", "program": "our DFT code", "energy_above_hull_meV_per_atom": 26, "magnetic_order": "none"}, "notes_on_the_results": {"notes": ["VASP then ran HSE06 on three of the defect's structures and on the perfect cell, with the atoms held. Those are the states that were stable in r²SCAN or might become so, and the hybrid hasn't tested any other charge. The valence-band top is the perfect cell's highest level, moved by r²SCAN's step from its k-point to the true top, and the gap of 3.9 eV is HSE06's by our DFT code.", "As the Fermi level rises through the gap, the defect's charge goes from +1 to 0. (+1/0) is shallow: no deeper state of its electron was found, and a hydrogen-like model with a calculated band mass of 0.25 free-electron masses binds it by roughly 0.062 eV. No negative state was found to be stable in the gap (though the crossing (+1/−1) lies only 0.08 eV inside the conduction band).", "Counting from the valence-band top, the study from r²SCAN's energies, in the same gap, has (+1/0) shallow, about 0.062 eV from the conduction-band bottom by a hydrogen-like model.", "At a charge of +1, it has 4 S at 2.27 Å, where Zn had 4 S at 2.35 Å.", "A shallow level's depth isn't the hybrid's own, since the model takes its mass and permittivity from the study in r²SCAN. HSE06 often makes so wide a gap too narrow, by a few tenths of an eV or, in the widest, by over 2 eV, so levels may lie further from one edge or both than is given, and one just inside the true gap may be missed."], "on_the_method": {"known_error": "Twenty donors' levels were 0.13 eV from measured ones on average, but the eight deeper than 0.1 eV were 0.3 off and the worst 1.2."}}, "run_times": {"this_property": ["Our DFT code, r²SCAN single point (8 atoms, 54 k-points): 7 s on 4 vCPUs (AMD EPYC).", "Our DFT code, HSE06 single point with band energies (8 atoms, 45 k-points, bands at 1 k-point): 25 s on 16 vCPUs (AMD EPYC).", "Our DFT code, r²SCAN single point with band energies (8 atoms, 128 k-points, bands at 4 k-points): 10 s on 4 vCPUs (AMD EPYC).", "Our DFT code, r²SCAN DFPT Γ-point phonons, permittivity and Born charges with their ground state (8 atoms, 54 k-points, further k-points of its own for the field's response): 44 s on 16 vCPUs (Intel Xeon).", "pydefect, finite-size charge corrections, 17 runs: 2 to 4 s each on 4 vCPUs (AMD EPYC), summing to 50 s.", "Its runs, timed or not, include those on the perfect crystal, and the semilocal search for the defect's structures."]}}